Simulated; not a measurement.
{"formula": "LaCo4Ge2", "space_group": "P4_2/mnm", "property": "plasma frequency and Fermi velocity", "method": {"name": "r²SCAN", "program": "The DFT code and BoltzTraP2 26.3.1", "known_error": "In our tests on 28 metals, its plasma frequencies missed the measured ones by 13% in the median and were mostly too high, most of all in the magnets Fe and FeSn, at 1.7 and 2.6 times the measured."}, "notes": ["BoltzTraP2 interpolated the bands from 1575 irreducible k-points. The sums over the Fermi surface are at 300 K, without spin–orbit coupling. The plasma frequency is Drude's, unscreened. All electrons are taken to have one mean free path λ, which isn't calculated. Correlations that make electrons heavier are left out.", "These are the figures of the magnetic order that is given, and can change much with that order.", "The remaining notes are on the crystal's structure and ground state.", "r²SCAN puts the magnetic metals Cr, Fe and Co too low in energy beside many of their compounds, so one that has been made can seem unstable, most of all where that element is among its competing phases.", "r²SCAN can give a metal moments that are too large, or that the real one lacks, and can choose the wrong order."], "structure": {"cell": {"a": 7.655, "c": 3.669}, "sites": [["La", "2a", 0, 0, 0], ["Co", "8i", 0.1463, 0.5748, 0], ["Ge", "4f", 0.279, 0.279, 0]], "relaxed_in": "r²SCAN", "starting_structure": "a guess, made by putting other elements into a known structure and scaling its cell"}, "values": {"plasma_frequency_eV": 3.08, "rms_fermi_velocity_1e5_m_per_s": 2.96, "resistivity_times_mean_free_path_1e-16_ohm_m2": 19.0, "lowest_plasma_frequency_eV": 2.73, "highest_plasma_frequency_eV": 3.69, "resistivity_times_mean_free_path_along_best_axis_1e-16_ohm_m2": 12.3, "resistivity_times_mean_free_path_along_worst_axis_1e-16_ohm_m2": 26.3, "spin_polarisation_of_current_percent": 61}, "ground_state": {"method": "r²SCAN", "program": "dft", "energy_above_hull_meV_per_atom": 180, "magnetic_order": "ferromagnetic"}, "notes_on_the_results": {"notes": ["The plasma frequency is 2.73 eV in the ab plane and 3.69 along c, with a root mean square of 3.08.", "The resistivity times λ is 26.3 × 10⁻¹⁶ Ω m² in the ab plane and 12.3 along c, with a harmonic mean of 19.0.", "The mean plasma frequency is 2.77 eV for the majority spin and 1.36 eV for the minority spin, which add in squares. In these sums the two spins have 0.20 and 0.44 states per eV and atom, with root-mean-square velocities of 4.77 and 1.57 × 10⁵ m/s. With one relaxation time, the current's spin polarisation is 61%, in favour of the majority spin."]}, "run_times": {"this_property": ["r²SCAN single point with band energies, 13 runs (14 atoms, 400 k-points, spin-polarised): from 18 s (bands at 48 k-points) to 82 s (bands at 393 k-points) on 16 vCPUs, summing to 10 min.", "BoltzTraP2, band interpolation and Boltzmann transport, 5 runs (14 atoms): from 7 s (17 bands, 48 irreducible k-points) to 43 s (17 bands, 1,575 irreducible k-points) on 4 vCPUs (AMD EPYC), summing to 88 s.", "Together these used 2.8 vCPU-hours."]}}